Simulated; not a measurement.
{"formula": "Ag2B4O7", "space_group": "P-1", "property": "spin–orbit splittings at the band edges", "method": {"name": "r²SCAN with spin–orbit coupling", "program": "dft", "known_error": "In our tests on 11 semiconductors with no atom heavier than tellurium, r²SCAN's split-off energies were typically 5% under the measured ones (in Carrier and Wei, arXiv:cond-mat/0403409), while its gaps are usually too narrow, and its spin splittings have had only one test against measurement (Sakano et al., arXiv:1205.3005)."}, "notes": ["The bands, and so the gap, were made self-consistent with spin–orbit coupling, with no atom moved.", "The crystal has an inversion, which with time reversal keeps every level twofold, so no band's spins are split.", "Coordinates of k are in the reciprocal axes of the conventional cell.", "The remaining notes are on the crystal's structure and ground state.", "r²SCAN puts Cu's and Ag's filled d levels too high, so such a compound's gap is typically 0.8 to 1.5 eV too narrow, and can close."], "structure": {"cell": {"a": 6.222, "b": 8.939, "c": 10.397, "alpha": 88.16, "beta": 74.96, "gamma": 78.23}, "sites": [["Ag", "2i", 0.0822, 0.1328, 0.0349], ["Ag", "2i", 0.1442, 0.5021, 0.0924], ["Ag", "2i", 0.2638, 0.9312, 0.4607], ["Ag", "2i", 0.3034, 0.617, 0.5299], ["B", "2i", 0.0136, 0.1395, 0.7383], ["B", "2i", 0.1183, 0.3047, 0.5521], ["B", "2i", 0.2841, 0.3043, 0.7475], ["B", "2i", 0.3223, 0.3018, 0.3207], ["B", "2i", 0.3578, 0.9176, 0.7288], ["B", "2i", 0.3944, 0.5508, 0.8094], ["B", "2i", 0.4028, 0.8378, 0.1554], ["B", "2i", 0.4881, 0.7685, 0.9074], ["O", "2i", 0.0394, 0.7759, 0.3793], ["O", "2i", 0.093, 0.2373, 0.8158], ["O", "2i", 0.1115, 0.345, 0.4238], ["O", "2i", 0.1808, 0.9139, 0.1793], ["O", "2i", 0.195, 0.007, 0.6782], ["O", "2i", 0.2635, 0.4437, 0.8239], ["O", "2i", 0.2749, 0.344, 0.6087], ["O", "2i", 0.2922, 0.2766, 0.191], ["O", "2i", 0.3349, 0.8985, 0.8621], ["O", "2i", 0.3688, 0.6368, 0.9216], ["O", "2i", 0.4617, 0.4255, 0.3109], ["O", "2i", 0.4574, 0.1614, 0.3637], ["O", "2i", 0.4646, 0.1974, 0.9702], ["O", "2i", 0.4945, 0.7997, 0.2618]], "relaxed_in": "r²SCAN", "starting_structure": "a calculated one from the Open Quantum Materials Database"}, "values": {"r²SCAN_gap_without_the_coupling_eV": 2.62, "r²SCAN_gap_with_the_coupling_eV": 2.58, "valence_top_at": "near k = (0.25, −0.33, 0)", "conduction_bottom_at": "Γ", "valence_spin_splitting_meV": 0, "valence_spin_splitting_coefficient_α_eV_Å": 0, "conduction_spin_splitting_meV": 0, "conduction_spin_splitting_coefficient_α_eV_Å": 0}, "ground_state": {"method": "r²SCAN", "program": "dft", "energy_above_hull_meV_per_atom": 10, "magnetic_order": "none"}, "notes_on_the_results": {"notes": ["Without the coupling, neither edge is a threefold level that lies clear of the other bands, so no split-off energy is given."]}, "run_times": {"this_property": ["r²SCAN+SOC single point with band energies (52 atoms, 18 k-points, with a search for the band edges over many further k-points): 51 s on 16 vCPUs (AMD EPYC)."]}}